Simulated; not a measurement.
{"formula": "Ca2Mg12Al7", "space_group": "P-3", "property": "plasma frequency and Fermi velocity", "method": {"name": "r²SCAN", "program": "The DFT code and BoltzTraP2 26.3.1", "known_error": "In our tests on 28 metals, its plasma frequencies missed the measured ones by 13% in the median and were mostly too high, most of all in the magnets Fe and FeSn, at 1.7 and 2.6 times the measured."}, "notes": ["BoltzTraP2 interpolated the bands from 5558 irreducible k-points. The sums over the Fermi surface are at 300 K, without spin–orbit coupling. The plasma frequency is Drude's, unscreened. All electrons are taken to have one mean free path λ, which isn't calculated. Correlations that make electrons heavier are left out."], "values": {"plasma_frequency_eV": 4.93, "rms_fermi_velocity_1e5_m_per_s": 7.41, "resistivity_times_mean_free_path_1e-16_ohm_m2": 16.6, "lowest_plasma_frequency_eV": 4.34, "highest_plasma_frequency_eV": 5.93, "resistivity_times_mean_free_path_along_best_axis_1e-16_ohm_m2": 12.1, "resistivity_times_mean_free_path_along_worst_axis_1e-16_ohm_m2": 20.4}, "structure": {"cell": {"a": 12.568, "c": 3.317}, "sites": [["Ca", "2d", "1/3", "2/3", 0.2453], ["Mg", "6g", 0.0734, 0.4528, 0.7503], ["Mg", "6g", 0.0803, 0.2461, 0.2579], ["Al", "1a", 0, 0, 0], ["Al", "6g", 0.1346, 0.7107, 0.746]], "relaxed_in": "r²SCAN", "starting_structure": "a calculated one from the Alexandria database"}, "ground_state": {"method": "r²SCAN", "program": "dft", "energy_above_hull_meV_per_atom": 66, "magnetic_order": "none"}, "notes_on_the_results": {"notes": ["The plasma frequency is 4.34 eV in the ab plane and 5.93 along c, with a root mean square of 4.93. On their own k-mesh, these sums have 0.37 states per eV and atom at the Fermi level.", "The resistivity times λ is 20.4 × 10⁻¹⁶ Ω m² in the ab plane and 12.1 along c, with a harmonic mean of 16.6."]}, "run_times": {"this_property": ["r²SCAN single point with band energies, 15 runs (21 atoms, 144 k-points): from 12 s (bands at 36 k-points) to 77 s (bands at 1,389 k-points) on 16 vCPUs (AMD EPYC), summing to 10 min.", "BoltzTraP2, band interpolation and Boltzmann transport, 5 runs (21 atoms, 11 bands): from 7 s (36 irreducible k-points) to 26 s (1,868 irreducible k-points) on 4 vCPUs (AMD EPYC), summing to 67 s.", "BoltzTraP2, band interpolation and Boltzmann transport (21 atoms, 11 bands, 5,558 irreducible k-points): 1.9 min on 32 vCPUs (Intel Xeon).", "Together these used 3.8 vCPU-hours."]}}